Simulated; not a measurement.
{"film": "porous organosilicate glass (SiCOH) with two methyl groups to three Si", "guest": "Fe", "method": "Plane-wave PAW DFT in our DFT code, at Γ, in fixed periodic cells with one added atom of the guest. Many starts were proposed by a learned potential, and r²SCAN found every structure here, with a cutoff of 330 eV, coarse grids and a held total spin. Energies are single points at those structures, with a free spin and the program's search for lower electronic states, in r²SCAN, r²SCAN+rVV10 and PBEsol at 570 eV, and in HSE06 and DD-PBE0 at 510 eV. (The cutoffs are smooth, and the program's warnings quote their upper ends, 10% higher.) Another method may prefer another site, spin or path than r²SCAN's. DD-PBE0 is PBE0 with 1/ε∞ of exact exchange, here 0.54. A full shell with a wide gap was tested for a magnetic state only in r²SCAN. There is no spin–orbit coupling, and no thermal or zero-point term. A cell's highest filled and lowest empty Kohn–Sham levels are given where they lie at the guest, shifted for its images, which can put them outside the gap.", "cells": "The film is modelled by 5 periodic cells, with no surface, which were chosen from 12 for a low energy and a wide gap. Each was built from chosen groups, with no dangling bond, by Wooten, Winer and Weaire's bond switching on our own rough springs, at a chosen 1.12 g/cm³ and around a pore about 1 nm wide, so its chemistry is assumed, and a deposited film has more defects. The learned potential PET-MAD-S 1.6 then relaxed each, with or without a brief anneal, and kept whichever of 50 or more local disturbances lowered it, and r²SCAN+rVV10 relaxed it to zero stress. This record uses 3 of them.", "check_against_measurements": "We found no measured energy of solution or charge level to check these against. Ten ions' bonds in silica, two silicate glasses and As₂Se₃ were a mean of 3.7% from those in X-ray absorption, and mostly too long, which missed our mark of 3%. The measured ions have compensating charges nearby, which these lack, and six are in a glass of another composition.", "known_errors": "Cells scatter by a median 0.14 eV, and in 10 trials another seed's first search moved the stablest energy by a mean of 0.15 eV (each about 6% of a typical one), and at worst by 0.65 eV. In cells four times as large, 9 energies at charge +1 moved by a mean of 0.02 eV (about 1%), 16 at +2 by 0.10 eV (2%), and 10 at higher charges by 0.25 eV (5%), and at worst by 0.53 eV. About a tenth of charged sites have a potential that is centred away from the guest, and can be further off. VASP's r²SCAN, at the same structures, differed from 21 energies of solution by a mean of 0.04 eV (1.5%). A search twice as hard found a site over 0.1 eV lower for 16 of 81 charges, and ended that much higher for 3. Real films have rarer and deeper sites, and other defects, than a few small cells do, and their density may differ.", "film_alone": {"atoms_in_a_cell": {"Si": 27, "C": 18, "O": 45, "H": 54}, "density_g_per_cm3": 1.29, "r²SCAN_permittivity_at_Γ_as_a_median_of_three_cells": {"static": 2.59, "optical": 1.85}, "gap_at_Γ_eV": {"r²SCAN": 6.39, "r²SCAN+rVV10": 6.26, "PBEsol": 5.65, "HSE06": 7.02, "DD-PBE0": 10.24}}, "definitions": "An energy of solution is that of moving one atom from its own crystal (ferromagnetic bcc Fe, relaxed in each semilocal method on a dense mesh), or from the vacuum, to the lowest site found in a cell. Any electrons go to or from the middle of that method's gap. A real contact sets another Fermi level, and each eV higher adds the charge × 1 eV, so a negative energy needn't mean that the metal dissolves. A charge is the whole cell's, and needn't be the guest's oxidation state. Its images are corrected by Kumagai and Oba's scheme. Charges from −1 to +2 were tried. A learned potential relaxed over 100 starts in a cell, in its voids and its bonds, and at each charge r²SCAN relaxed the lowest few and some others. The guest replaces no atom, so a slow reaction with the film could end lower. A charge has values only if r²SCAN leaves no loose electron, hole or spin in the film in at least half of the cells, though the film's own bonds may take up or give a pair of electrons. A level under 0 or over the gap lies in a band. Two of the film's atoms count as bonded up to 0.33 Å over their covalent radii's sum, unless both are Si, Ge, B or P and they share two or more N, O or C neighbours. A bond is listed as broken or made only if their distance also changes by over 0.5 Å, and a metal's contacts with metals, Si or Ge aren't listed.", "stablest_charge_at_mid-gap": {"r²SCAN": "+1", "r²SCAN+rVV10": "+1", "PBEsol": "+1", "HSE06": "+1", "DD-PBE0": "+2"}, "its_mean_energy_of_solution_eV": {"from_its_crystal": {"r²SCAN": 3.19, "r²SCAN+rVV10": 3.16, "PBEsol": 3.88}, "from_the_free_atom": {"r²SCAN": -1.44, "r²SCAN+rVV10": -1.73, "PBEsol": -1.78, "HSE06": -1.29, "DD-PBE0": -1.71}}, "references'_moments_μB": {"the_free_atom": 4.0, "an_atom_of_its_crystal": {"r²SCAN": 2.6, "r²SCAN+rVV10": 2.6, "PBEsol": 2.1}}, "mean_charge_levels_over_the_valence_edge_eV": {"r²SCAN": {"+2/+1": 1.96, "+1/0": 3.32, "0/−1": 5.39}, "r²SCAN+rVV10": {"+2/+1": 2.0, "+1/0": 3.34, "0/−1": 5.38}, "PBEsol": {"+2/+1": 1.68, "+1/0": 3.15, "0/−1": 4.89}, "HSE06": {"+2/+1": 2.85, "+1/0": 3.97, "0/−1": 6.28}, "DD-PBE0": {"+2/+1": 5.49, "+1/0": 5.75, "0/−1": 9.08}}, "methods_agree_on": {"the_stablest_charge": false, "the_sign_from_its_crystal": true, "the_sign_from_the_free_atom": true}, "by_charge": {"−1": {"mean_from_its_crystal_eV": {"r²SCAN": 5.51, "r²SCAN+rVV10": 5.61, "PBEsol": 6.27}, "mean_from_the_free_atom_eV": {"r²SCAN": 0.88, "r²SCAN+rVV10": 0.73, "PBEsol": 0.61, "HSE06": 1.93, "DD-PBE0": 3.25}, "r²SCAN_lowest_sites": {"cell 1": {"from_its_crystal_eV": 5.51, "charge_correction_in_that_eV": 0.53, "film's_bonds_changed": {"broken": {"C–H": 1}}, "neighbours_Å": "H 1.64, C 2.04", "guest's_Bader_charge_e": 0.46, "cell's_moment_μB": 3.0, "guest's_Hirshfeld_moment_μB": 3.02, "highest_filled_level": {"over_the_film's_valence_edge_eV": 6.32, "share_on_the_guest": 0.93}, "atoms_within_3.6_Å_of_the_guest_xyz": "H 1.05 -0.24 -1.24; C -1.33 0.38 1.50; H 1.61 1.43 1.22; H -1.13 -0.39 2.25; H -1.04 1.36 1.90; Si -3.03 0.40 0.92; H -1.16 -2.89 1.01; H 0.79 1.42 -3.07; C 2.10 1.84 2.12; O -2.17 -2.17 -1.79; H 0.47 -1.42 -3.23; O -2.10 0.26 -2.88"}, "cell 2": {"from_its_crystal_eV": 5.48, "charge_correction_in_that_eV": 0.55, "film's_bonds_changed": {"broken": {"C–H": 1}}, "neighbours_Å": "H 1.65, C 2.03", "guest's_Bader_charge_e": 0.42, "cell's_moment_μB": 3.0, "guest's_Hirshfeld_moment_μB": 3.03, "highest_filled_level": {"over_the_film's_valence_edge_eV": 6.36, "share_on_the_guest": 0.94}, "atoms_within_3.6_Å_of_the_guest_xyz": "H -0.51 0.25 1.54; C 0.57 -0.33 -1.92; H 1.26 0.50 -2.16; H -0.32 -0.21 -2.54; H -2.09 -1.78 1.20; H -1.58 1.88 -1.85; Si 1.40 -1.88 -2.25; H 0.23 -1.46 2.94; H 1.61 -2.69 1.17; H -1.70 -2.30 -1.87"}, "cell 3": {"from_its_crystal_eV": 5.54, "charge_correction_in_that_eV": 0.53, "film's_bonds_changed": {"broken": {"C–H": 1}}, "neighbours_Å": "H 1.64, C 2.02", "guest's_Bader_charge_e": 0.44, "cell's_moment_μB": 3.0, "guest's_Hirshfeld_moment_μB": 3.03, "highest_filled_level": {"over_the_film's_valence_edge_eV": 6.37, "share_on_the_guest": 0.93}, "atoms_within_3.6_Å_of_the_guest_xyz": "H -1.38 -0.60 0.64; C 1.65 0.83 -0.84; H 1.23 1.68 -1.39; H 2.04 0.12 -1.58; H 0.60 -2.23 1.66; H 2.22 -2.04 -0.56; H -0.41 3.01 0.76; H -2.61 -1.36 -1.12; Si 2.96 1.35 0.26; H 0.20 -2.38 -2.34; H -3.26 0.80 0.56; H -0.96 -2.41 2.42; O 2.49 1.92 1.74"}}}, "0": {"mean_from_its_crystal_eV": {"r²SCAN": 3.32, "r²SCAN+rVV10": 3.37, "PBEsol": 4.2}, "mean_from_the_free_atom_eV": {"r²SCAN": -1.31, "r²SCAN+rVV10": -1.52, "PBEsol": -1.45, "HSE06": -0.84, "DD-PBE0": -0.71}, "r²SCAN_lowest_sites": {"cell 1": {"from_its_crystal_eV": 3.25, "film's_bonds_changed": {"broken": {"C–H": 1}}, "neighbours_Å": "H 1.64, C 2.04, O 2.28, O 2.36", "guest's_Bader_charge_e": 1.06, "cell's_moment_μB": 4.0, "guest's_Hirshfeld_moment_μB": 3.67, "highest_filled_level": {"over_the_film's_valence_edge_eV": 3.65, "share_on_the_guest": 0.92}, "lowest_empty_level": {"over_the_film's_valence_edge_eV": 5.34, "share_on_the_guest": 0.76}, "atoms_within_3.6_Å_of_the_guest_xyz": "H -0.71 -0.12 -1.47; C 0.59 1.59 1.13; O -0.93 -1.49 1.45; O 1.28 -1.94 0.40; H -0.06 2.42 0.85; H 0.39 1.34 2.18; Si 0.34 -2.52 1.63; Si 2.33 2.06 0.93; Si -2.48 -1.50 2.04; H 1.42 0.18 -3.25"}, "cell 2": {"from_its_crystal_eV": 3.38, "film's_bonds_changed": {"broken": {"C–H": 1}}, "neighbours_Å": "H 1.65, C 2.02, O 2.21, O 2.28", "guest's_Bader_charge_e": 1.08, "cell's_moment_μB": 4.0, "guest's_Hirshfeld_moment_μB": 3.64, "highest_filled_level": {"over_the_film's_valence_edge_eV": 3.71, "share_on_the_guest": 0.9}, "lowest_empty_level": {"over_the_film's_valence_edge_eV": 5.4, "share_on_the_guest": 0.72}, "atoms_within_3.6_Å_of_the_guest_xyz": "H 0.45 1.21 1.03; C -1.33 -0.10 -1.52; O 1.75 -1.22 -0.59; O 0.18 -1.95 1.17; H -2.32 -0.06 -1.06; H -1.22 0.83 -2.10; Si 1.68 -2.35 0.61; H 1.86 1.73 -1.56; H -2.62 -0.71 1.23; H -1.70 0.13 2.49; C -2.19 -0.81 2.22; H 1.21 0.82 -2.94; Si 2.80 -0.53 -1.65; C 2.11 1.01 -2.35; Si -1.31 -1.48 -2.70; Si -1.01 -2.21 2.29"}, "cell 3": {"from_its_crystal_eV": 3.32, "film's_bonds_changed": {"broken": {"C–H": 1}}, "neighbours_Å": "H 1.63, C 2.05, O 2.31, O 2.38", "guest's_Bader_charge_e": 1.06, "cell's_moment_μB": 4.0, "guest's_Hirshfeld_moment_μB": 3.67, "highest_filled_level": {"over_the_film's_valence_edge_eV": 3.52, "share_on_the_guest": 0.91}, "lowest_empty_level": {"over_the_film's_valence_edge_eV": 5.2, "share_on_the_guest": 0.78}, "atoms_within_3.6_Å_of_the_guest_xyz": "H -0.78 -1.25 -0.70; C 1.96 0.59 -0.16; O -1.39 1.81 0.33; O -1.16 0.05 2.07; H 2.34 0.19 -1.11; H 2.00 1.69 -0.23; Si -1.91 1.48 1.84; Si 2.96 0.02 1.22; O 2.13 0.25 2.64; Si -1.55 3.11 -0.70; H -0.06 -1.43 -3.27"}}}, "+1": {"mean_from_its_crystal_eV": {"r²SCAN": 3.19, "r²SCAN+rVV10": 3.16, "PBEsol": 3.88}, "mean_from_the_free_atom_eV": {"r²SCAN": -1.44, "r²SCAN+rVV10": -1.73, "PBEsol": -1.78, "HSE06": -1.29, "DD-PBE0": -1.34}, "r²SCAN_lowest_sites": {"cell 1": {"from_its_crystal_eV": 3.08, "charge_correction_in_that_eV": 0.51, "film's_bonds_changed": "none", "neighbours_Å": "O 1.93, O 1.94", "guest's_Bader_charge_e": 0.81, "cell's_moment_μB": 3.0, "guest's_Hirshfeld_moment_μB": 2.94, "highest_filled_level": {"over_the_film's_valence_edge_eV": 2.11, "share_on_the_guest": 0.81}, "lowest_empty_level": {"over_the_film's_valence_edge_eV": 4.16, "share_on_the_guest": 0.88}, "atoms_within_3.6_Å_of_the_guest_xyz": "O 0.32 0.94 -1.66; O -0.24 -1.18 1.52; O 1.08 -2.61 -0.22; H 2.60 1.23 0.53; H -2.54 -0.42 -1.51; Si -0.64 0.29 -2.91; Si 0.40 -2.71 1.23; Si 1.62 2.03 -1.60; Si -1.15 -0.69 2.88; C 2.92 1.32 -0.50; O -0.58 0.78 3.21; H 3.23 0.34 -0.85; C -2.39 0.25 -2.36; O -0.05 -1.18 -3.20"}, "cell 2": {"from_its_crystal_eV": 3.15, "charge_correction_in_that_eV": 0.52, "film's_bonds_changed": "none", "neighbours_Å": "O 2.03, O 2.11, O 2.21", "guest's_Bader_charge_e": 0.84, "cell's_moment_μB": 3.0, "guest's_Hirshfeld_moment_μB": 2.9, "highest_filled_level": {"over_the_film's_valence_edge_eV": 2.84, "share_on_the_guest": 0.83}, "lowest_empty_level": {"over_the_film's_valence_edge_eV": 4.85, "share_on_the_guest": 0.62}, "atoms_within_3.6_Å_of_the_guest_xyz": "O 0.12 1.78 -0.97; O -0.94 -1.84 0.43; O 1.64 -0.78 1.25; O 1.25 -2.22 -0.86; O -2.29 1.01 -1.50; Si -0.26 -2.82 -0.72; H 0.35 -0.05 -2.90; Si -1.47 2.35 -1.07; Si 2.40 -1.82 0.22; H -0.08 1.33 2.75; H -2.19 0.37 2.14; O 2.57 1.03 -1.58; Si 1.63 2.34 -1.45; Si -2.32 -1.96 1.38; Si 1.60 -0.47 2.89; O -1.85 2.77 0.43; C 0.93 1.22 3.13; C -2.33 -0.61 2.61"}, "cell 3": {"from_its_crystal_eV": 3.34, "charge_correction_in_that_eV": 0.49, "film's_bonds_changed": "none", "neighbours_Å": "O 1.99, O 2.07, O 2.18", "guest's_Bader_charge_e": 0.82, "cell's_moment_μB": 3.0, "guest's_Hirshfeld_moment_μB": 2.89, "highest_filled_level": {"over_the_film's_valence_edge_eV": 2.73, "share_on_the_guest": 0.87}, "lowest_empty_level": {"over_the_film's_valence_edge_eV": 4.75, "share_on_the_guest": 0.35}, "atoms_within_3.6_Å_of_the_guest_xyz": "O -1.26 -0.30 1.51; O 1.47 -0.38 -1.40; O -0.95 -0.52 -1.89; Si 0.47 -1.05 -2.55; O 2.36 -1.68 0.69; O 0.01 1.75 2.44; Si 2.86 -0.79 -0.56; Si -2.47 -1.40 1.07; Si -1.11 0.67 2.85; O -3.03 -0.86 -0.34; Si -2.61 -0.55 -1.88; H 2.95 1.39 0.55; O -1.74 -2.82 0.86"}}}, "+2": {"mean_from_its_crystal_eV": {"r²SCAN": 4.42, "r²SCAN+rVV10": 4.28, "PBEsol": 5.02}, "mean_from_the_free_atom_eV": {"r²SCAN": -0.2, "r²SCAN+rVV10": -0.6, "PBEsol": -0.64, "HSE06": -0.63, "DD-PBE0": -1.71}, "r²SCAN_lowest_sites": {"cell 1": {"from_its_crystal_eV": 4.44, "charge_correction_in_that_eV": 2.07, "film's_bonds_changed": "none", "neighbours_Å": "O 2.05, H 2.10, O 2.13, O 2.14, O 2.36", "guest's_Bader_charge_e": 1.45, "cell's_moment_μB": 4.0, "guest's_Hirshfeld_moment_μB": 3.64, "highest_filled_level": {"over_the_film's_valence_edge_eV": -0.95, "share_on_the_guest": 0.9}, "lowest_empty_level": {"over_the_film's_valence_edge_eV": 0.45, "share_on_the_guest": 0.89}, "atoms_within_3.6_Å_of_the_guest_xyz": "O -1.67 0.89 0.78; H 1.61 1.20 -0.59; O -0.70 -1.17 -1.63; O 0.06 -1.65 1.36; H 0.54 0.93 -2.09; O 1.53 -1.69 -0.63; C 1.01 1.65 -1.41; O 0.28 1.24 2.25; H 0.31 2.40 -1.04; Si 1.52 -2.29 0.90; Si -1.32 0.96 2.44; Si 0.65 -2.11 -1.98; O -3.01 -0.06 -1.26; Si -2.36 -1.45 -1.79; Si -3.21 0.84 0.08; Si -1.09 -2.01 2.57; O -1.54 -0.52 3.05; O 2.66 -1.60 1.77"}, "cell 2": {"from_its_crystal_eV": 4.19, "charge_correction_in_that_eV": 2.04, "film's_bonds_changed": "none", "neighbours_Å": "O 2.08, O 2.09, O 2.13, O 2.22, O 2.23, O 2.28", "guest's_Bader_charge_e": 1.47, "cell's_moment_μB": 4.0, "guest's_Hirshfeld_moment_μB": 3.63, "highest_filled_level": {"over_the_film's_valence_edge_eV": -0.76, "share_on_the_guest": 0.9}, "lowest_empty_level": {"over_the_film's_valence_edge_eV": 0.76, "share_on_the_guest": 0.87}, "atoms_within_3.6_Å_of_the_guest_xyz": "O -1.27 -1.35 0.96; O 1.49 1.44 -0.31; O -0.50 -0.59 -1.99; O 0.41 1.16 1.85; O 1.12 -1.86 0.53; O -1.48 1.44 -0.97; Si 0.00 -2.13 1.74; Si -0.89 0.97 -2.43; Si 1.28 2.35 1.10; Si 1.92 1.77 -1.89; O 0.50 1.74 -2.68; O 0.37 -1.18 3.00; Si 1.79 -2.69 -0.75; O -3.27 0.21 0.48; Si -2.94 -1.27 1.01; Si 0.20 0.41 3.35; Si -2.96 1.65 -0.19; Si -0.63 -2.17 -2.57; O 0.62 -2.90 -1.85"}, "cell 3": {"from_its_crystal_eV": 4.63, "charge_correction_in_that_eV": 1.95, "film's_bonds_changed": "none", "neighbours_Å": "O 2.09, O 2.10, O 2.12, O 2.18, O 2.30, O 2.45", "guest's_Bader_charge_e": 1.46, "cell's_moment_μB": 4.0, "guest's_Hirshfeld_moment_μB": 3.62, "highest_filled_level": {"over_the_film's_valence_edge_eV": -0.86, "share_on_the_guest": 0.92}, "lowest_empty_level": {"over_the_film's_valence_edge_eV": 0.69, "share_on_the_guest": 0.87}, "atoms_within_3.6_Å_of_the_guest_xyz": "O -1.26 0.93 1.39; O 0.47 -1.73 1.10; O 1.32 0.49 -1.58; O -1.09 0.40 -1.84; O 2.19 0.00 0.70; O -1.95 -1.36 0.63; Si 0.25 0.19 -2.83; Si -2.68 0.07 1.00; Si 2.02 -1.36 1.65; Si 2.79 0.50 -0.78; Si -1.00 -2.43 1.44; O -3.22 0.70 -0.37; Si -2.67 1.00 -1.88; H 0.28 -2.25 -2.63; Si -1.16 2.07 2.63"}}}}, "doubts": ["The cells are too small for a higher charge, which may be stabler.", "Some of these results are doubtful; see the notes after them."], "notes_on_the_results": {"doubts": ["At charge −1 in cell 2, the program questions the state or energy in PBEsol, HSE06 and DD-PBE0 (changed_orbitals)."]}, "run_times": ["the guest's starting places, by geometry alone, 3 runs: 13 to 16 s each on 4 vCPUs (AMD EPYC 9755).", "relaxations with a learned potential, and not DFT, 24 runs (145 atoms): 5 to 32 s each on one shared H100.", "relaxations at each charge, in r²SCAN at the searches' cutoff, in our DFT code, 3 runs (145 atoms): 500 to 536 s each on one H100.", "single points in r²SCAN, then r²SCAN+rVV10, then PBEsol, with the search for lower states, in our DFT code, 15 runs (144 to 145 atoms): 53 to 894 s each on 8 vCPUs (AMD EPYC, AMD EPYC 9755).", "single points in HSE06, then DD-PBE0, with the search for lower states, in our DFT code, 3 runs (144 atoms): 16 to 21 s each on one H200.", "single points in HSE06, then DD-PBE0, with the search for lower states, in our DFT code, 12 runs (145 atoms): 51 to 97 s each on one H100.", "relaxations of the film with the guest taken out, in r²SCAN at the searches' cutoff, in our DFT code, 3 runs (144 atoms): 487 to 643 s each on 4 vCPUs (AMD EPYC 9755).", "single points in r²SCAN, with the search for lower states, in our DFT code, 3 runs (144 atoms): 65 to 160 s each on 8 vCPUs (AMD EPYC 9755).", "the free atom in r²SCAN, in our DFT code (1 atoms): 56 s on 8 vCPUs (AMD EPYC).", "the free atom in r²SCAN+rVV10, in our DFT code (1 atoms): 90 s on 8 vCPUs (AMD EPYC).", "the free atom in PBEsol, in our DFT code (1 atoms): 75 s on 8 vCPUs (AMD EPYC).", "the free atom in HSE06, in our DFT code (1 atoms): 60 s on 8 vCPUs (AMD EPYC).", "the free atom in DD-PBE0, in our DFT code (1 atoms): 346 s on 8 vCPUs (AMD EPYC 9755).", "the guest's own crystal, relaxed in r²SCAN, in our DFT code (1 atoms): 8 s on 8 vCPUs (AMD EPYC).", "the guest's own crystal, relaxed in r²SCAN+rVV10, in our DFT code (1 atoms): 10 s on 8 vCPUs (AMD EPYC).", "the guest's own crystal, relaxed in PBEsol, in our DFT code (1 atoms): 7 s on 8 vCPUs (AMD EPYC)."]}